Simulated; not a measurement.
{"formula": "Bi3AsS3", "space_group": "P2_1/m", "property": "Seebeck coefficient against doping and temperature", "of": {"carriers": "electrons"}, "method": {"name": "Boltzmann equation at a constant relaxation time, on r²SCAN's bands with spin–orbit coupling and without rVV10", "program": "The DFT code and BoltzTraP2 26.3.1", "known_error": "In our tests on six undoped semimetals at 300 K, it had the wrong sign in four, and missed the measured coefficients by 9 to 177 μV/K. In later tests with the DFT code on ScAs and WSi₂, whose bands overlap by over 1 eV, it had the right signs, and missed their small coefficients by up to 7 μV/K. In our tests on 18 doped crystals with gaps under 1 eV in r²SCAN, it missed 76 measured coefficients by 24 μV/K in the median, and nine in ten by under 100. Our checks add no k-points between the lines that a note describes, so a value can occasionally be off by several times what they show, above all where many bands cross near an edge, as in a supercell."}, "notes": ["Each mass is that of one parabolic band with as many electrons and the same conductivity or Seebeck coefficient. Those are of the electrons alone, and count the undoped crystal's own among them.", "The values without an axis are for grains of all orientations side by side. In so low a symmetry the axes are the conductivity's principal ones, which are found anew at each doping and temperature.", "While one sign of carrier conducts, the coefficient depends on how the relaxation time changes with energy, and not on its length. The second set of values has scattering in proportion to the density of states, which in doped crystals missed measurements by more, nearly always falling short, and sometimes had the wrong sign.", "Doping only moves the Fermi level in the static crystal's bands, which is crude at 10²¹ per cm³. Phonon drag and polarons are left out, and whether the crystal can be so doped or so heated isn't calculated.", "The remaining notes are on the crystal's structure and ground state.", "Without spin–orbit coupling, the gap in r²SCAN+rVV10 of a compound of Pb, Bi or Po can be far wider than the real one, as it is in PbTe and Bi₂Te₃.", "With spin–orbit coupling a gap in r²SCAN+rVV10 is usually too narrow, so it needn't be nearer the real one than the gap without."], "caution": "Some of these results are doubtful; see the notes after them.", "structure": {"cell": {"a": 8.153, "b": 4.124, "c": 11.46, "beta": 100.09}, "sites": [["Bi", "2e", 0.093, 0.25, 0.3542], ["Bi", "2e", 0.6017, 0.25, 0.352], ["Bi", "2e", 0.7271, 0.25, 0.9003], ["As", "2e", 0.663, 0.25, 0.6447], ["S", "2e", 0.0447, 0.25, 0.1235], ["S", "2e", 0.1647, 0.25, 0.628], ["S", "2e", 0.5217, 0.25, 0.1249]], "relaxed_in": "r²SCAN+rVV10", "starting_structure": "a calculated one from the Alexandria database"}, "values": {"net_doping_per_cm3": [1e+18, 1e+19, 1e+20, 1e+21], "seebeck_coefficient_microvolt_per_K": {"300 K": [-5, -109, -58, null], "600 K": [31, -27, -120, null], "900 K": [5, -16, -131, -74]}, "seebeck_coefficient_with_scattering_by_density_of_states_microvolt_per_K": {"300 K": [-94, -55, -13, null], "600 K": [-49, -50, -22, null], "900 K": [-41, -42, -37, -10]}, "seebeck_coefficient_by_axis_microvolt_per_K": {"best conducting": {"300 K": [-17, -110, -59, null], "600 K": [14, -40, -115, null], "900 K": [-13, -31, -128, -69]}, "second": {"300 K": [21, -102, -60, null], "600 K": [61, 0, -133, null], "900 K": [28, 6, -138, -78]}, "third": {"300 K": [-69, -138, -43, null], "600 K": [17, -43, -103, null], "900 K": [32, 10, -118, -88]}}, "conductivity_over_relaxation_time_1e18_per_ohm_m_s": {"300 K": [1.0, 2.3, 10, null], "600 K": [3.8, 3.9, 11, null], "900 K": [7.9, 7.9, 12, 71]}, "conductivity_over_relaxation_time_by_axis_1e18_per_ohm_m_s": {"best conducting": {"300 K": [1.9, 4.1, 20, null], "600 K": [6.7, 7.0, 20, null], "900 K": [14, 14, 21, 120]}, "second": {"300 K": [1.1, 2.3, 8.9, null], "600 K": [4.0, 4.0, 10, null], "900 K": [8.5, 8.5, 12, 84]}, "third": {"300 K": [0.15, 0.4, 2.1, null], "600 K": [0.65, 0.7, 2.0, null], "900 K": [1.5, 1.5, 2.2, 14]}}, "undoped_seebeck_coefficient_microvolt_per_K": {"300 K": 42, "600 K": 38, "900 K": 7}, "undoped_seebeck_coefficient_with_scattering_by_density_of_states_microvolt_per_K": {"300 K": -85, "600 K": -48, "900 K": -41}, "undoped_seebeck_coefficient_by_axis_microvolt_per_K": {"best conducting": {"300 K": 30, "600 K": 21, "900 K": -10}, "second": {"300 K": 69, "600 K": 68, "900 K": 31}, "third": {"300 K": -24, "600 K": 24, "900 K": 35}}, "undoped_conductivity_over_relaxation_time_1e18_per_ohm_m_s": {"300 K": 1.0, "600 K": 3.8, "900 K": 7.9}, "undoped_conductivity_over_relaxation_time_by_axis_1e18_per_ohm_m_s": {"best conducting": {"300 K": 1.8, "600 K": 6.7, "900 K": 14}, "second": {"300 K": 1.1, "600 K": 4.1, "900 K": 8.6}, "third": {"300 K": 0.14, "600 K": 0.65, "900 K": 1.5}}, "undoped_carriers_of_each_sign_per_cm3": {"300 K": 2.1e+18, "600 K": 1.3e+19, "900 K": 3.9e+19}, "fermi_level_above_the_conduction_band_bottom_eV": {"300 K": [0.0, 0.05, 0.2, null], "600 K": [0.02, 0.04, 0.18, null], "900 K": [0.04, 0.05, 0.15, 0.48]}, "conductivity_mass_in_electron_masses": {"300 K": [0.11, 0.13, 0.27, null], "600 K": [0.18, 0.19, 0.27, null], "900 K": [0.25, 0.25, 0.28, 0.4]}, "seebeck_mass_in_electron_masses": {"300 K": [0.21, 0.22, 0.42, null], "600 K": [0.31, 0.32, 0.52, null], "900 K": [0.49, 0.49, 0.6, 0.85]}, "highest_power_factor_over_relaxation_time_1e10_W_per_m_K2_s": {"300 K": 8.9, "600 K": 28, "900 K": 48}, "doping_at_that_power_factor_per_cm3": {"300 K": 3e+20, "600 K": 4e+20, "900 K": 5e+20}, "seebeck_coefficient_at_that_power_factor_microvolt_per_K": {"300 K": -56, "600 K": -86, "900 K": -109}, "with_a_coefficient_of_at_least_100_microvolt_per_K": {"highest_power_factor_over_relaxation_time_1e10_W_per_m_K2_s": {"300 K": 2.9, "600 K": 27}, "doping_at_that_power_factor_per_cm3": {"300 K": 1e+19, "600 K": 3e+20}, "seebeck_coefficient_at_that_power_factor_microvolt_per_K": {"300 K": -100, "600 K": -100}}, "gap_of_these_bands_eV": 0.04}, "ground_state": {"method": "r²SCAN+rVV10", "program": "dft", "energy_above_hull_meV_per_atom": 66, "magnetic_order": "none"}, "notes_on_the_results": {"notes": ["The undoped crystal's own electrons and holes change the coefficient by 10 μV/K or more up to 10¹⁹ per cm³ at 300 K, up to 10¹⁹ at 600 K and up to 10²⁰ at 900 K, and the second set's often at heavier doping and lower temperature too. Those values, of which some even have their sign reversed, hang on the gap, and on giving electrons and holes the same relaxation time. r²SCAN usually makes a gap too narrow. HSE06 gives these bands a gap of 0.05 eV.", "The bands have a gap of 0.04 eV, against a gap of 0.56 eV without spin–orbit coupling. A narrow gap or an overlap can change much with the method, and these results with it.", "Within 0.3 eV of their bottom, the conduction bands have minima at a point near k = (0.1, 0, −0.22) (2 valleys) and at a point near k = (0, 0.45, 0) (2 valleys, 0.26 eV higher). Here k is in the reciprocal axes of the conventional cell. Valleys with a barrier of under 15 meV between them count as one. Where two bands cross, the interpolation can make the crossing look like a valley.", "The sums count the calculated bands' states within 1.2 eV of the band edges, with BoltzTraP2's limit on the Fermi function's argument (fd._FD_XMAX) set to 60. For the second set, our script finds the mean squared velocity at each energy in bins of 0.005 meV, on up to eight randomly shifted k-meshes.", "BoltzTraP2 interpolated the bands from 2,140 k-points that symmetry leaves distinct, and misses further points near the edges by about 1 meV. The crystal's lattice planes lie up to 11.3 Å apart, so each k-point near a band edge was put on a line of 16 across the zone, at right angles to those planes. As a check, the sums were repeated with lines of half as many, and with a Fourier series that is smoother from one line to the next, and on a coarser mesh of the interpolated bands, each time with other random shifts. That changes the given tables of Seebeck coefficients and conductivities by 2% or less, with a coefficient's size taken as at least 86 μV/K and at most 500.", "The undoped values hang on the gap, and the coefficient above all on the assumption that electrons and holes have the same relaxation time. At 300, 600 and 900 K the two sets disagree even in its sign, so the bands alone don't settle it.", "A null Seebeck coefficient at one doping is where the Fermi level would lie over 0.5 eV beyond the gap, which wasn't calculated.", "The highest power factor is sought among the dopings of 10¹⁷ to 10²¹ per cm³ that give the coefficient the carriers' own sign, and leave the Fermi level within 0.5 eV of the gap. At 300 and 600 K its coefficient is under 100 μV/K in size, so the carriers' own conduction of heat would leave a poor thermoelectric.", "The remaining notes are on the crystal's structure and ground state.", "The crystal's relaxation moved far from the starting structure."]}, "run_times": {"this_property": ["r²SCAN single point, 2 runs (14 atoms): 9 s (24 k-points) and 19 s (100 k-points) on 4 vCPUs (AMD EPYC).", "r²SCAN single point with band energies, 4 runs (14 atoms, 60 k-points): from 10 s (bands at 50 k-points) to 17 s (bands at 122 k-points) on 16 vCPUs (AMD EPYC), summing to 52 s.", "r²SCAN+SOC single point with band energies, 6 runs (14 atoms, 48 k-points): from 29 s (bands at 33 k-points) to 2.0 min (bands at 170 k-points) on 16 vCPUs (AMD EPYC), summing to 7.0 min.", "r²SCAN+SOC single point with band energies, 6 runs (14 atoms, 48 k-points): from 87 s to 8.4 min (both of those: bands at 243 k-points) on 16 vCPUs (Intel Xeon), summing to 23 min.", "BoltzTraP2, band interpolation and Boltzmann transport, 4 runs (14 atoms, 11 bands): from 43 s to 83 s (both of those: 2,140 irreducible k-points) on 4 vCPUs (AMD EPYC), summing to 4.0 min.", "BoltzTraP2, band interpolation and search for valleys (14 atoms, 11 bands, 691 irreducible k-points): 19 s on 4 vCPUs (AMD EPYC).", "Together these used 8.7 vCPU-hours."]}}